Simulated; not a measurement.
{"material": "P-3m1 SiTe₂(10-10) on Pm-3m AuZn(111)", "family": "joints between two conductors", "design": {"substrate": "AuZn", "film": "SiTe2", "fit": 1}, "method": "One abrupt interface between two stoichiometric slabs in vacuum, at 0 K, with the film strained to the substrate. Indices are on the axes of each space group's standard setting. Each crystal was relaxed beforehand in r²SCAN+rVV10 in VASP. The learned potential PET-MAD ranked its faces and endings, and with D3 chose the arrangement, and but for magnetic metals and some other magnets set the film's thinning and inner displacements and each slab's far face, which DFT holds as they are. r²SCAN+rVV10 in our DFT code (PAW, 480 eV, dipole correction) relaxed up to 6 Å on each side of the interface, and the same atoms of each slab alone, for up to three pairs of endings. The values are those of the pair with the highest work of separation less the cost of its two cuts, which is the potential's less what the bare slabs gain in DFT.", "check_against_measurements": {"summary": "The works were compared with published values for 30 pairs. The 6 pairs of solid elements, whose values rest on estimated surface energies, were 0.27 J/m² off (root mean square), but the 24 of a metal on a carbide, nitride or boride, mostly measured as liquid drops and then raised by 28% (the median by which the solid metals' calculated surface energies exceed their liquids' measured surface tensions), were 1.3 J/m² too high on average, and their differences hardly beat predicting none (1.15 against 1.26 J/m²). The work functions of 41 faces, nearly all of elements, were 0.31 eV off, and 0.11 eV too low on average. Works between other compounds, and the distance, are unchecked. About a fifth of the library was added after this comparison: most of its magnets, ordered alloys and semimetals, every crystal of over 24 atoms, and those with Pr, Nd or a noble gas.", "properties": {"work of separation": {"bar": "missed, with an error in a change of 1.18 J/m², against a bar of 0.45 and 1.44 for predicting no change", "least_change_taken_as_resolved": "1.45 J/m²"}, "contact potential": {"bar": "missed, with an error in a change of 0.41 eV, against a bar of 0.30 and 0.82 for predicting no change", "least_change_taken_as_resolved": "0.45 eV"}}}, "warnings": ["Nothing tests how far the two crystals would react in time, or whether this interface could be grown. Other faces, endings or oxygen contents can give very different values."], "caution": "Some of these results are doubtful; see the notes after them.", "substrate": {"formula": "AuZn", "space_group": "Pm-3m", "lattice_lengths_A": [3.14, 3.14, 3.14], "face": "(111)", "cells_in_the_ending": 1, "outer_planes_before_relaxing": "Zn, Au at 0.9 Å, Zn at 1.8 Å, Au at 2.7 Å", "on_the_relaxed_bare_face": "each element's outermost atom lies at a depth of 0.0 Å for Zn and 0.5 Å for Au", "bare_work_function_eV": 4.46}, "film": {"formula": "SiTe2", "space_group": "P-3m1", "lattice_lengths_A": [3.786, 3.786, 6.783], "face": "(10-10)", "cells_in_the_ending": 1, "outer_planes_before_relaxing": "Te, Si at 1.1 Å, Te at 2.2 Å", "on_the_relaxed_bare_face": "each element's outermost atom lies at a depth of 0.0 Å for Te and 2.4 Å for Si", "note": "The lattice lengths are the unstrained crystal's, and the bare levels the strained film's.", "bare_work_function_eV": 4.4}, "fit": "2 cells of SiTe₂(10-10) on 3 of AuZn(111), with [1-213] along [1-21], in 51.2 Å² and 66 atoms; the film is strained by +1.6% and −1.8% in the plane and −0.5% along its normal", "values": {"work_of_separation_J_per_m2": 1.08, "shortest_distance_across_A": 2.4, "contact_potential_eV": -0.06}, "standard_errors": {}, "definitions": {"work_of_separation_J_per_m2": "The energy to part the interface into two relaxed slabs, with the film still strained.", "shortest_distance_across_A": "The shortest distance between an atom of the substrate and one of the film.", "contact_potential_eV": "The film's work function less the substrate's, on the bare faces that join."}, "search": ["the learned potential PET-MAD, with D3's dispersion, relaxed 32 placings of 2 pairs of endings, and has a work of separation of 1.04 J/m² for this one", "AuZn ends, before relaxing and in one cell of its face, in Zn, Au at 0.9 Å, Zn at 1.8 Å, Au at 2.7 Å", "SiTe₂ ends, before relaxing and in one cell of its face, in Te, Si at 1.1 Å, Te at 2.2 Å"], "other_endings": ["in the same DFT with AuZn ending in Au, Zn at 0.9 Å, Au at 1.8 Å, Zn at 2.7 Å, which ranks 0.07 J/m² behind: contact potential −0.24 eV and work of separation 1.01 J/m², with a bare work function of 4.64 eV for AuZn and Si–Au nearest across (its joined cell's furthest atom, of Au, moved 0.62 Å; less sure, for a rearranged bare slab)"], "bonding": "shortest distance across 2.40 Å (Si–Zn, the film's atom first); contacts within 1.17 times their covalent radii and 0.7 Å of both atoms' shortest: Si–Zn 3.9 per nm² at 2.40–2.43 Å, Te–Au 3.9 per nm² at 2.63–2.77 Å, Te–Zn 7.8 per nm² at 2.66–2.83 Å", "structure": {"cell_A": [[0.0, 7.691, 0.0], [-6.661, -3.846, 0.0], [0.0, 0.0, 38.4]], "symbols": "Au Zn Au Zn Au Zn Au Zn Au Zn Au Zn Au Zn Au Zn Au Zn Au Zn Au Zn Au Zn Au Zn Au Zn Au Zn Au Zn Au Zn Au Zn Au Zn Au Zn Au Zn Te Si Te Te Si Te Te Si Te Te Si Te Te Si Te Te Si Te Te Si Te Te Si Te", "substrate_atoms": 42, "positions_from_the_learned_potential_A": [[-4.44, 2.56, 6.56], [-2.22, 1.28, 6.97], [-4.44, -0.0, 7.94], [-4.45, 2.56, 9.11], [-2.23, 1.28, 9.85], [-4.44, 0.0, 10.75], [-4.44, 2.56, 11.71], [-2.22, 1.28, 12.62], [-4.43, 0.02, 13.56], [-4.45, 2.65, 14.53], [-2.31, 1.3, 15.34], [-4.43, 0.22, 16.5], [-4.41, 3.43, 17.24], [-1.72, 0.62, 18.58], [-6.66, -1.29, 6.56], [-4.44, 5.12, 6.97], [-6.66, 3.84, 7.94], [-0.01, 2.56, 9.11], [-4.45, 5.12, 9.85], [-0.0, 0.0, 10.75], [-6.66, -1.28, 11.71], [-4.44, 5.13, 12.62], [-6.63, 3.82, 13.43], [-0.04, 2.53, 14.35], [-4.43, -2.34, 15.32], [-0.11, 7.57, 16.12], [-0.07, 2.31, 16.97], [-4.48, -1.85, 18.38], [-2.22, 6.4, 6.56], [-6.66, 1.28, 6.97], [-2.22, 3.84, 7.94], [-2.23, -1.28, 9.11], [-0.0, 5.12, 9.85], [-2.22, 3.85, 10.75], [-2.22, 6.41, 11.71], [0.0, 5.13, 12.62], [-2.23, 3.85, 13.42], [-2.17, 6.42, 14.36], [-6.58, 1.2, 15.31], [-2.15, 3.86, 16.11], [-2.27, 6.37, 17.05], [-0.23, 5.08, 17.95], [-0.06, 7.08, 31.84], [-5.4, -2.9, 30.33], [-2.54, 1.32, 29.39], [-5.42, 3.51, 28.13], [-1.46, 0.19, 27.13], [-3.85, 0.61, 26.05], [-0.53, 6.46, 24.96], [-6.36, -2.73, 23.95], [-2.17, 1.49, 22.7], [-5.51, 3.53, 21.7], [-1.28, -0.07, 20.85], [-4.46, 1.47, 19.03], [-3.39, 5.15, 31.84], [-2.07, -0.98, 30.33], [-5.87, -0.61, 29.39], [-2.09, 5.44, 28.13], [-4.79, -1.74, 27.13], [-0.52, 2.53, 26.05], [-3.86, 4.53, 24.96], [-3.03, -0.82, 23.96], [-5.42, -0.38, 22.66], [-2.15, 5.36, 21.75], [-4.56, -1.92, 20.79], [-0.84, 3.0, 19.51]], "relaxed_positions_A": [[-4.44, 2.56, 6.56], [-2.22, 1.28, 6.97], [-4.44, -0.0, 7.94], [-4.45, 2.56, 9.11], [-2.23, 1.28, 9.85], [-4.44, 0.0, 10.75], [-4.44, 2.56, 11.71], [-2.22, 1.28, 12.62], [-4.43, 0.04, 13.6], [-4.44, 2.66, 14.54], [-2.33, 1.27, 15.35], [-4.46, 0.21, 16.54], [-4.41, 3.53, 17.22], [-1.68, 0.57, 18.57], [-6.66, -1.29, 6.56], [-4.44, 5.12, 6.97], [-6.66, 3.84, 7.94], [-0.01, 2.56, 9.11], [-4.45, 5.12, 9.85], [-0.0, 0.0, 10.75], [-6.66, -1.28, 11.71], [-4.44, 5.13, 12.62], [-6.64, 3.85, 13.46], [-0.08, 2.55, 14.36], [-4.44, -2.32, 15.27], [-0.15, 7.56, 16.16], [-0.04, 2.32, 16.98], [-4.51, -1.8, 18.43], [-2.22, 6.4, 6.56], [-6.66, 1.28, 6.97], [-2.22, 3.84, 7.94], [-2.23, -1.28, 9.11], [-0.0, 5.12, 9.85], [-2.22, 3.85, 10.75], [-2.22, 6.41, 11.71], [0.0, 5.13, 12.62], [-2.25, 3.85, 13.41], [-2.15, 6.41, 14.34], [-6.58, 1.23, 15.3], [-2.11, 3.83, 16.09], [-2.33, 6.34, 17.05], [-0.31, 5.02, 17.97], [-0.05, 7.08, 31.92], [-5.39, -2.9, 30.41], [-2.54, 1.32, 29.47], [-5.41, 3.51, 28.21], [-1.46, 0.19, 27.2], [-3.85, 0.61, 26.13], [-0.52, 6.46, 25.04], [-6.36, -2.75, 24.0], [-2.16, 1.44, 22.74], [-5.49, 3.5, 21.75], [-1.27, -0.11, 20.86], [-4.56, 1.6, 19.01], [-3.38, 5.16, 31.92], [-2.06, -0.98, 30.41], [-5.87, -0.61, 29.47], [-2.08, 5.44, 28.21], [-4.79, -1.74, 27.2], [-0.52, 2.53, 26.13], [-3.85, 4.54, 25.04], [-3.02, -0.84, 24.01], [-5.38, -0.42, 22.69], [-2.13, 5.33, 21.85], [-4.51, -1.98, 20.83], [-0.88, 2.95, 19.54]], "largest_force_eV_per_A": 0.035}, "notes_on_the_results": {"warnings": ["The joined cell has rearranged, moving an atom of Te in SiTe₂ by 1.4 Å, and another search could end elsewhere.", "The crystals have begun to react or mix, and the values include that. These atoms have lost at least half of their shortest bonds to their own crystal, and are bonded to the other: 1 Te of SiTe₂ (from Si to Au).", "Alone, the slab of SiTe₂ has rearranged, moving an atom of Te by 2.9 Å. Its bare levels are that slab's, and the work is measured against it."]}, "run_times": ["structure search with the learned potential PET-MAD and D3 (66 atoms): 179 s on 16 vCPUs (Intel Xeon).", "r²SCAN+rVV10 relaxation of a slab in our DFT code, 5 runs (24 to 66 atoms): 61 to 277 s each on 16 vCPUs (AMD EPYC, Intel Xeon).", "r²SCAN+rVV10 single point of a slab in our DFT code, 5 runs (24 to 66 atoms): 35 to 264 s each on 16 vCPUs (AMD EPYC, Intel Xeon)."]}